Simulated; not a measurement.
{"property": "binding of a point defect to a dislocation", "host": "GaAs", "host_structure": "zinc-blende", "dislocation": "30° Shockley partial", "burgers_vector": "1/6⟨112⟩, 2.31 Å long", "line": "⟨110⟩", "glide_plane": "{111}", "core": "As core", "form": "glide set, with its core atoms paired along the line", "defect": "interstitial Cu", "series": ["Interstitials at the 30° Shockley partial (As core) in GaAs, by defect", "Interstitial Cu at the dislocations of GaAs, by dislocation"], "definition": "The defect's energy in the perfect crystal less that at its best place found at the core, each over the same cell without it, so that a positive value means attraction. The defect is defined by the atoms added and removed, and may take any shape. The main value has the Fermi level at the middle of each method's own gap, and on each side the charge that HSE06 makes stable there, among those found. The cores' own bands keep their filling.", "cell": "A periodic cell of 576 atoms, 16.0 Å long along the line, has two straight dislocations of opposite sign, joined by a ribbon of intrinsic stacking fault. Each lies 19 Å from the nearest other, and the cell was strained to cancel its mean stress, except along the line. The two cores are chemically unlike, and can carry opposite charges, which shifts each one's electrostatic potential. One dislocation takes the defect.", "method": "Plane-wave PAW DFT in our DFT code, at 0 K, with no vibrations or spin–orbit coupling. Every run has a cutoff of 330 eV (the middle of its fade, and below the program's default for many elements), with our DFT code's larger frozen core for As, and Gaussian smearing of 0.01 eV. r²SCAN relaxed the structures, at its own lattice. The values in HSE06 and a dielectric-dependent r²SCAN hybrid (8.6% exact exchange, which is 1/ε∞ in r²SCAN) are single points on those. Each supercell's energy follows our DFT code's search for lower electronic states, magnetic ones included. The reference is a perfect supercell of 576 atoms with the same length along the line. Forces are under 0.02 eV/Å, at the k-point (¼, ¼, ¼). Charged cells have Kumagai and Oba's correction, with r²SCAN's static permittivity (a mean of 13.7), and the two cells are aligned by the potential at the atoms farthest from the cores. A charge counts only where our own test finds its carriers bound to the defect, and not spread through the cell or along a core. A carrier that only a hybrid's own relaxation would trap is missed.", "search": "At the core the learned potential PET-MAD made 96 relaxations, from unlike hollows and other places and from random leaps. At each charge of the main search another learned potential relaxed 76 starts. In 176 more in all, the interstitial had changed places with a near atom. DFT relaxed 17 structures: the lowest of those, and at other charges its own lowest and some with a bond opened. The perfect crystal was searched likewise, with 13 in DFT.", "known_errors": "This kind of calculation missed its small check against measurements. In Si, r²SCAN binds neutral O 44% and neutral B 90% more strongly than measured, and neutral Au 53% more weakly, though measurements average over sites. A weaker check of sites, mostly against images of nitride alloys, passed with 9 of 10: in eight cases in GaN, AlN and diamond (four from one experiment) r²SCAN puts the solute on the observed side of the core, as its size alone would, and in GaN it picks the dislocation that gathers more Al, but not the one that gathers more Mg. Binding energies in other hosts, and the charge levels, are unchecked. In 15 repeats, a cell with 1.8 times the atoms changed r²SCAN's binding by 0.025 eV (3%) on average, and by up to 0.08 eV (20%) for a charged dopant in GaAs. In 5, a longer line changed it by 0.016 eV (1%) on average. In 29 random cases, two searches from different seeds, one twice as wide and neither with exchanges of atoms, gave main values within 0.05 eV in 25. For a vacancy and an interstitial in SiC they differed by 0.6 and 0.7 eV (19 and 66%). In 6 cases the energy at some charge differed by over 0.1 eV, so the other charges and the levels are less sure. On 67 bindings in 14 semiconductors, r²SCAN in VASP differed by 0.024 eV (2%) on average, and at most by 0.18 eV (43%), for Cu in InP. That leaves out five in which VASP ended in another spin state, and those in which it gave no value. In 58 tests of r²SCAN, PBEsol and RPBE on small cells, these settings gave forces within 0.5% of those at 600 eV with the default cores.", "doubts": ["A charged defect's binding here includes the electrostatic potential of a charged line, which depends on the distance to the other core, and in a real crystal on its screening."], "charge": {"at_the_core": -1, "in_the_perfect_crystal": 1}, "binding_energy_eV": {"r²SCAN": 1.32, "HSE06": 1.13, "dielectric-dependent r²SCAN hybrid": 1.33}, "agreement": "All find attraction. They span 0.20 eV, or 16% of their mean size.", "by_charge": {"+3": {"r²SCAN at the core": "leaves holes in a band", "r²SCAN in the perfect crystal": "leaves holes in a band"}, "+1": {"r²SCAN at the core": "3 As + 3 Ga at 2.36–2.68 Å, 0.0 μB, and metastable, as freeing carriers to a band gains 0.19 eV", "r²SCAN in the perfect crystal": "4 As + 6 Ga at 2.49–2.91 Å, 0.0 μB"}, "0": {"r²SCAN at the core": "3 As + 3 Ga at 2.35–2.58 Å, 1.0 μB, and metastable, as freeing carriers to a band gains 0.87 eV", "r²SCAN in the perfect crystal": "4 Ga + 3 As at 2.46–2.84 Å, 1.0 μB, and metastable, as freeing carriers to a band gains 0.54 eV"}, "−1": {"r²SCAN at the core": "2 As + 2 Ga at 2.29–2.72 Å, 0.0 μB", "r²SCAN in the perfect crystal": "4 As + 1 Ga at 2.28–2.52 Å, 0.0 μB, and metastable, as freeing carriers to a band gains 0.47 eV"}, "−2": {"r²SCAN at the core": "2 As + 2 Ga at 2.29–2.74 Å, 1.0 μB, but not stable while the clean core is neutral, so the core itself may hold these carriers", "r²SCAN in the perfect crystal": "not calculated"}, "−3": {"r²SCAN at the core": "not calculated", "r²SCAN in the perfect crystal": "leaves electrons in a band"}}, "charge_levels": {"about": "Transitions between the charges that count, in eV above the perfect crystal's valence edge, so with no shallow, hydrogen-like ones. HSE06 has only the charges that r²SCAN makes stable in or near its gap, at the core or in the crystal. The core's are given only within the window in which the clean core stays neutral, as judged by the clean array's bands and by opening a bond to trap two carriers.", "r²SCAN": {"crystal's_gap": 0.96, "in_the_perfect_crystal": "none found", "window": [0.1, 0.65], "at_the_core": "none found", "binding_eV_with_the_Fermi_level_at_the_window's_ends": [0.57, 1.67]}, "HSE06": {"crystal's_gap": 1.36, "in_the_perfect_crystal": "none found", "window": [0.12, 0.93], "at_the_core": "none found", "binding_eV_with_the_Fermi_level_at_the_window's_ends": [0.04, 1.63]}}, "by_place": {"about": "r²SCAN's binding at each unlike place that it relaxed, with the charge +1 there and in the perfect crystal. It leaves out 2 where the defect didn't hold that charge or the other dislocation changed, which may be lower.", "columns": ["x from the core's middle (Å)", "y", "the clean site's volume (% over the crystal's)", "nearest atoms", "binding (eV)"], "rows": [[-0.1, 1.2, 4.4, "3 As + 3 Ga at 2.36–2.68 Å", 0.18], [-0.3, 1.1, 4.6, "3 As + 3 Ga at 2.37–2.67 Å", 0.18], [-0.7, 2.3, 3.9, "3 Ga + 3 As at 2.39–2.79 Å", 0.05]]}, "structures_in_r²SCAN": {"about": "Of the main states. Atoms are given in Å from the guest, with z along the line, and at the core y normal to {111}. The crystal's nearest neighbours are 2.45 Å apart. An interstitial's clean site is the six nearest atoms of the clean cell. A Löwdin charge depends on its basis, and suits only a comparison of the two places.", "clean_core": {"period_ang": 8.02, "in_8.02_ang_of_line": {"rings_of_3_4_5_or_7_atoms": {"5": 3}, "atoms_without_their_four_usual_neighbours": {"As bonded to 1 As and 3 Ga": 2}}, "shortest_and_longest_bonds_ang": {"Ga–As": [2.4, 2.56], "As–As": [2.53, 2.53]}, "least_and_greatest_bond_angle_deg": [91, 124]}, "at_the_core": {"ang_from_the_core's_middle": 1.1, "side": "the extra half-plane's (compressed)", "clean_site's_Voronoi_volume_percent_over_the_crystal's": 3.0, "electron's_potential_energy_at_the_clean_site_over_the_far_atoms'_eV": -0.32, "nearest_atoms": "2 As + 2 Ga at 2.29–2.72 Å", "host_atoms_that_moved_over_0.3_bonds": 1, "Lowdin_charge_e": 0.71, "moment_added_to_the_cell_muB": 0.0, "charge_correction_eV": 0.06, "atoms": ["Cu 0.00 0.00 0.00", "As 0.08 0.06 2.29", "As 0.02 0.08 -2.30", "Ga -1.98 1.07 -1.06", "Ga 0.10 -2.26 -1.51", "Ga 2.22 1.01 -1.87", "Ga 2.26 1.05 2.21", "As -3.19 0.25 0.95", "As 1.24 -3.10 0.51", "As 3.40 0.23 0.18", "Ga 0.11 -2.32 2.58", "Ga -1.99 1.08 2.98", "As -1.66 3.50 -0.65", "As -2.19 -3.09 -1.25", "Ga -3.29 -2.22 0.79", "Ga 3.51 -2.23 0.33", "Ga 0.73 4.24 -0.33", "As 1.98 3.46 1.76"]}, "in_the_perfect_crystal": {"nearest_atoms": "4 As + 6 Ga at 2.49–2.91 Å", "host_atoms_that_moved_over_0.3_bonds": 0, "Lowdin_charge_e": 0.84, "moment_added_to_the_cell_muB": 0.0, "charge_correction_eV": 0.05, "atoms": ["Cu 0.00 0.00 0.00", "As -0.02 -2.49 0.00", "As 2.35 0.85 0.00", "As -1.20 0.85 -2.04", "As -1.20 0.85 2.04", "Ga 2.33 -1.65 0.00", "Ga -1.20 -1.65 -2.03", "Ga 1.16 1.68 -2.03", "Ga -1.19 -1.65 2.04", "Ga 1.16 1.68 2.04", "Ga -2.37 1.68 0.00"]}}, "run_times": ["r²SCAN relaxation of the host alone in the dipole's cell, with a search for lower electronic states, in our DFT code (576 atoms): 48 s on one H200.", "a search of a defect's sites and shapes, with the learned potential PET-MAD, 2 runs (576 atoms): 337 to 464 s each on 16 vCPUs (AMD EPYC).", "r²SCAN relaxation of the defect in the dipole's cell, with a search for lower electronic states, in our DFT code, 9 runs (577 atoms): 63 to 120 s each on one H100.", "relaxations with a learned potential, and not DFT, 16 runs (577 atoms): 7 to 31 s each on one shared H100.", "r²SCAN relaxation of the defect in the dipole's cell, with a search for lower electronic states, in our DFT code, 8 runs (577 atoms): 60 to 109 s each on one H200.", "r²SCAN relaxation of the host after the guest has left, in the dipole's cell, with a search for lower electronic states, in our DFT code, 2 runs (576 atoms): 61 s each on one H200.", "HSE06 single point of the defect in the dipole's cell, with a search for lower electronic states, in our DFT code (577 atoms): 104 s on one H200.", "HSE06 single point of the host alone in the dipole's cell, with a search for lower electronic states, in our DFT code (576 atoms): 93 s on one H100.", "HSE06 single point of the defect in the dipole's cell, with a search for lower electronic states, in our DFT code, 2 runs (577 atoms): 120 to 122 s each on one H100.", "r²SCAN relaxation of carriers that the clean core traps, in the dipole's cell, with a search for lower electronic states, in our DFT code (576 atoms): 52 s on one H200.", "r²SCAN relaxation of carriers that the clean core traps, in the dipole's cell, with a search for lower electronic states, in our DFT code (576 atoms): 54 s on one H100.", "HSE06 single point of carriers that the clean core traps, in the dipole's cell, with a search for lower electronic states, in our DFT code (576 atoms): 89 s on one H200.", "dielectric-dependent r²SCAN hybrid single point of the defect in the dipole's cell, with a search for lower electronic states, in our DFT code (577 atoms): 128 s on one H200.", "dielectric-dependent r²SCAN hybrid single point of the host alone in the dipole's cell, with a search for lower electronic states, in our DFT code (576 atoms): 113 s on one H200.", "r²SCAN relaxation of the host alone in the perfect supercell, with a search for lower electronic states, in our DFT code (576 atoms): 41 s on one H100.", "r²SCAN relaxation of the defect in the perfect supercell, with a search for lower electronic states, in our DFT code, 11 runs (577 atoms): 60 to 178 s each on one H200.", "r²SCAN relaxation of the defect in the perfect supercell, with a search for lower electronic states, in our DFT code, 2 runs (577 atoms): 126 to 195 s each on one H100.", "HSE06 single point of the defect in the perfect supercell, with a search for lower electronic states, in our DFT code (577 atoms): 119 s on one H100.", "HSE06 single point of the host alone in the perfect supercell, with a search for lower electronic states, in our DFT code (576 atoms): 87 s on one H200.", "HSE06 single point of the defect in the perfect supercell, with a search for lower electronic states, in our DFT code (577 atoms): 113 s on one H200.", "dielectric-dependent r²SCAN hybrid single point of the defect in the perfect supercell, with a search for lower electronic states, in our DFT code (577 atoms): 131 s on one H200.", "dielectric-dependent r²SCAN hybrid single point of the host alone in the perfect supercell, with a search for lower electronic states, in our DFT code (576 atoms): 114 s on one H200."]}